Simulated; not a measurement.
{"formula": "Ir2CuZn", "space_group": "C2/m", "property": "Mössbauer parameters", "of": {"nucleus": "193Ir"}, "method": {"name": "r²SCAN", "program": "dft", "known_error": "These runs use's own PAW data, which differ from the ground state's."}, "notes": ["Spin–orbit coupling is left out, which can move the gradients at and beside Ir. In our tests it moved some heavy elements' by next to nothing, and Bi's in Bi₂Se₃ by over half."], "caution": "The crystal's structure or ground state is in some doubt; see the notes after the results.", "structure": {"cell": {"a": 8.576, "b": 2.723, "c": 4.7, "beta": 100.86}, "sites": [["Ir", "4i", 0.2489, 0, 0.7519], ["Cu", "2a", 0, 0, 0], ["Zn", "2d", 0, 0.5, 0.5]], "relaxed_in": "r²SCAN", "starting_structure": "a calculated one from the Alexandria database"}, "values": {"sites": {"Ir": {"isomer_shift_mm_per_s": 0.01, "quadrupole_splitting_mm_per_s": 1.03, "Vzz_1e21_V_per_m2": 6.67, "asymmetry": 0.05, "Vzz_axis": "at 36° to its shortest bond (to Cu)"}}}, "ground_state": {"method": "r²SCAN", "program": "dft", "energy_above_hull_meV_per_atom": 56, "magnetic_order": "none"}, "notes_on_the_results": {"notes": ["The parameters are for atoms at rest. Velocities are for the γ ray of 73 keV. The splitting has the sign of eQVzz, for the ground level's tabulated quadrupole moment Q of +751 mb (Stone, IAEA, INDC(NDS)-0833, 2021).", "By Löwdin's projections in the DFT code, Ir's d orbitals hold 8.15 electrons, and dxy + dx²−y² − (dxz + dyz)/2 − dz² is −0.42, with z along the axis of Vzz. These counts move charge from anions to cations, so they compare only between sites with like neighbours, and to about 0.03 electron. A positive imbalance makes Vzz more positive, but uneven p orbitals, which aren't counted, often outweigh it.", "The isomer shift is against Ir metal, from the density at the nucleus by a straight line that is fitted to the measured shifts of 7 sites. So few sites make the known error itself unsure, and five of them are complex ions, which we calculated in salts of our own choice.", "The remaining notes are on the crystal's structure and ground state.", "Spin–orbit coupling takes the ground state's density of states at the Fermi level from 0.86 to 0.61 per eV per atom. So large a change may come from a sharp peak, and is then unreliable."]}, "run_times": {"this_property": ["r²SCAN single point with electric field gradients (4 atoms, 20,280 k-points): 59 s on 16 vCPUs (Intel Xeon).", "r²SCAN single point with electric field gradients on a coarser k-mesh as a check (4 atoms, 7,680 k-points): 67 s on 4 vCPUs (Intel Xeon).", "r²SCAN single point (4 atoms, 3,960 k-points): 18 s on 16 vCPUs (AMD EPYC).", "Together these used 25 vCPU-minutes."]}}